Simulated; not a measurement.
{"formula": "C24H16Cl4Cu2FeN8", "space_group": "P-1", "property": "electric field gradients and quadrupole couplings", "method": {"name": "r²SCAN+rVV10", "program": "dft", "known_error": "In our tests on 74 crystals, 83 quadrupole couplings of various elements lay typically 10% from the measured ones, and within 25% four times in five, though small ones can be far off."}, "notes": ["The gradients are for atoms at rest. Vzz is the tensor's principal value of largest size. A coupling is the size of eQVzz/h, for the isotope's tabulated quadrupole moment Q (Stone, IAEA, INDC(NDS)-0833, 2021). A site's number counts its element's sites in the structure's order.", "Our tests had no ²H, and no ¹⁴N in a molecule. Where water or a CH₃, NH₃ or NH₄ group turns, a measured coupling is an average, and can be far smaller.", "The remaining notes are on the crystal's structure and ground state.", "r²SCAN+rVV10 puts Cu's and Ag's filled d levels too high, so such a compound's gap is typically 0.6 to 1.1 eV too narrow, and can close."], "caution": "Some of these results are doubtful; see the notes after them.", "values": {"sites": {"Cu": {"Vzz_1e21_V_per_m2": 16.9, "asymmetry": 0.29, "Vzz_axis": "at 83° to its shortest bond (to C)", "isotope": "63Cu", "quadrupole_coupling_size_MHz": 89.6, "highest_NQR_line_MHz": 45.4}, "Fe": {"Vzz_1e21_V_per_m2": 4.14, "asymmetry": 0.57}, "C1": {"Vzz_1e21_V_per_m2": 3.13, "asymmetry": 0.07}, "C2": {"Vzz_1e21_V_per_m2": -2.81, "asymmetry": 0.96}, "C3": {"Vzz_1e21_V_per_m2": -2.48, "asymmetry": 0.97}, "C4": {"Vzz_1e21_V_per_m2": 3.09, "asymmetry": 0.2}, "C5": {"Vzz_1e21_V_per_m2": -3.38, "asymmetry": 0.64}, "C6": {"Vzz_1e21_V_per_m2": -5.63, "asymmetry": 0.02}, "C7": {"Vzz_1e21_V_per_m2": -5.65, "asymmetry": 0.03}, "C8": {"Vzz_1e21_V_per_m2": -3.45, "asymmetry": 0.64}, "C9": {"Vzz_1e21_V_per_m2": 2.15, "asymmetry": 0.93}, "C10": {"Vzz_1e21_V_per_m2": 2.62, "asymmetry": 0.97}, "C11": {"Vzz_1e21_V_per_m2": 3.39, "asymmetry": 0.23}, "C12": {"Vzz_1e21_V_per_m2": 3.42, "asymmetry": 0.17}, "N1": {"Vzz_1e21_V_per_m2": -5.92, "asymmetry": 0.18, "isotope": "14N", "quadrupole_coupling_size_MHz": 2.93, "highest_NQR_line_MHz": 2.32}, "N2": {"Vzz_1e21_V_per_m2": -5.3, "asymmetry": 0.27, "isotope": "14N", "quadrupole_coupling_size_MHz": 2.62, "highest_NQR_line_MHz": 2.14}, "N3": {"Vzz_1e21_V_per_m2": -5.23, "asymmetry": 0.22, "isotope": "14N", "quadrupole_coupling_size_MHz": 2.59, "highest_NQR_line_MHz": 2.08}, "N4": {"Vzz_1e21_V_per_m2": -6.85, "asymmetry": 0.19, "isotope": "14N", "quadrupole_coupling_size_MHz": 3.38, "highest_NQR_line_MHz": 2.7}, "H1": {"Vzz_1e21_V_per_m2": 2.8, "asymmetry": 0.07, "isotope": "2H", "quadrupole_coupling_size_MHz": 0.194, "highest_NQR_line_MHz": 0.149}, "H2": {"Vzz_1e21_V_per_m2": 2.88, "asymmetry": 0.08, "isotope": "2H", "quadrupole_coupling_size_MHz": 0.199, "highest_NQR_line_MHz": 0.153}, "H3": {"Vzz_1e21_V_per_m2": 2.82, "asymmetry": 0.08, "isotope": "2H", "quadrupole_coupling_size_MHz": 0.195, "highest_NQR_line_MHz": 0.15}, "H4": {"Vzz_1e21_V_per_m2": 2.87, "asymmetry": 0.05, "isotope": "2H", "quadrupole_coupling_size_MHz": 0.198, "highest_NQR_line_MHz": 0.151}, "H5": {"Vzz_1e21_V_per_m2": 2.8, "asymmetry": 0.09, "isotope": "2H", "quadrupole_coupling_size_MHz": 0.193, "highest_NQR_line_MHz": 0.149}, "H6": {"Vzz_1e21_V_per_m2": 2.79, "asymmetry": 0.08, "isotope": "2H", "quadrupole_coupling_size_MHz": 0.193, "highest_NQR_line_MHz": 0.148}, "H7": {"Vzz_1e21_V_per_m2": 2.8, "asymmetry": 0.05, "isotope": "2H", "quadrupole_coupling_size_MHz": 0.194, "highest_NQR_line_MHz": 0.148}, "H8": {"Vzz_1e21_V_per_m2": 2.83, "asymmetry": 0.05, "isotope": "2H", "quadrupole_coupling_size_MHz": 0.196, "highest_NQR_line_MHz": 0.149}, "Cl1": {"Vzz_1e21_V_per_m2": 35.8, "asymmetry": 0.11, "isotope": "35Cl", "quadrupole_coupling_size_MHz": 70.7, "highest_NQR_line_MHz": 35.4}, "Cl2": {"Vzz_1e21_V_per_m2": 35.3, "asymmetry": 0.14, "isotope": "35Cl", "quadrupole_coupling_size_MHz": 69.6, "highest_NQR_line_MHz": 34.9}}}, "structure": {"cell": {"a": 7.585, "b": 8.183, "c": 10.012, "alpha": 92.59, "beta": 90.1, "gamma": 87.82}, "sites": [["Cu", "2i", 0.4836, 0.2939, 0.8181], ["Fe", "1a", 0, 0, 0], ["C", "2i", 0.023, 0.4548, 0.2158], ["C", "2i", 0.0052, 0.6696, 0.8792], ["C", "2i", 0.0555, 0.1313, 0.2723], ["C", "2i", 0.0744, 0.4152, 0.3437], ["C", "2i", 0.0881, 0.2507, 0.3713], ["C", "2i", 0.2754, 0.1882, 0.853], ["C", "2i", 0.3029, 0.8036, 0.1268], ["C", "2i", 0.407, 0.7305, 0.6123], ["C", "2i", 0.4101, 0.5692, 0.6492], ["C", "2i", 0.466, 0.3566, 0.1479], ["C", "2i", 0.4641, 0.8532, 0.7002], ["C", "2i", 0.4728, 0.1925, 0.1764], ["N", "2i", 0.0136, 0.1709, 0.1472], ["N", "2i", 0.1651, 0.1152, 0.902], ["N", "2i", 0.1866, 0.878, 0.079], ["N", "2i", 0.4749, 0.5258, 0.7676], ["H", "2i", -0.0062, 0.4182, 0.8095], ["H", "2i", 0.0433, 0.6443, 0.9803], ["H", "2i", 0.067, 0.0025, 0.2917], ["H", "2i", 0.1038, 0.5095, 0.4187], ["H", "2i", 0.3607, 0.4726, 0.5834], ["H", "2i", 0.4101, 0.3966, 0.0544], ["H", "2i", 0.4265, 0.1021, 0.1036], ["H", "2i", 0.46, 0.9799, 0.6732], ["Cl", "2i", 0.1516, 0.1938, 0.5294], ["Cl", "2i", 0.3339, 0.7747, 0.4533]], "relaxed_in": "r²SCAN+rVV10", "starting_structure": "a measured one from the Crystallography Open Database"}, "ground_state": {"method": "r²SCAN+rVV10", "program": "dft", "energy_above_hull_meV_per_atom": 336, "magnetic_order": "none"}, "notes_on_the_results": {"notes": ["By Löwdin's projections, Cu's d orbitals hold 9.65 electrons, and dxy + dx²−y² − (dxz + dyz)/2 − dz² is −0.11, with z along the axis of Vzz. These counts move charge from anions to cations, so they compare only between sites with like neighbours, and to about 0.03 electron. A positive imbalance makes Vzz more positive, but uneven p orbitals, which aren't counted, often outweigh it.", "Where the asymmetry is near 1, Vzz's sign and axis say little.", "The remaining notes are on the crystal's structure and ground state.", "Its volume ends 12% smaller and its cell's a ends 8% shorter than in the measured structure from which it began. The calculation leaves out thermal and zero-point expansion.", "An atom of Fe has a shortest bond of 1.89 Å, against 2.14 in the starting structure. So it may have ended in a lower spin state than the real crystal's, and then the structure, moments and gap aren't the real one's."]}, "run_times": {"this_property": ["r²SCAN+rVV10 single point with electric field gradients (55 atoms, 64 k-points): 36 s on 16 vCPUs (AMD EPYC).", "r²SCAN+rVV10 single point (55 atoms, 64 k-points): 59 s on 16 vCPUs (AMD EPYC).", "Together these used 25 vCPU-minutes."]}}